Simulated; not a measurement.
{"material": "amorphous SiO₂/largely crystalline HfO₂ with an oxide layer of 75% Lu and 25% P", "family": "dipole layers between amorphous silica and largely crystalline hafnia", "design": {"dopant": "Lu", "codopant": "P", "share": 25}, "added_cations_1e14_per_cm2": {"Lu": 5.44, "P": 1.81}, "method": "Learned potentials made this structure. NEP89 quenched the two films, and PET-MAD relaxed them, and then, with every mass set to 25 u, melted the middle of the stack at 5000 K, held it at 3200 K for 4.5 ps, cooled it to 1400 K in 9 ps and then to 100 K, and relaxed it. r²SCAN at 500 eV (PAW, Γ point, dipole correction) then relaxed it for up to 12 steps, towards 0.12 eV/Å. Atoms tagged 0 stayed where the potentials put them, and those tagged 2 moved as one body. The undoped stacks' and crystalline oxides' values were calculated beforehand in the DFT code, with the same PAW files. A threshold shift is the vacuum step of a blank, which is the same stack with a layer of HfO₂, less this stack's. In trials with P alone, no chain of bonds joined the silica to the hafnia in 3 of 16 cells. The shift of such a cell is that of two separate faces with the oxide between them, and not of a bonded gate stack.", "check_against_measurements": "This method missed its check: for six elements, differences between mean shifts were 0.32 V off, where 0.25 was allowed and predicting no change gives 0.44. That supports a large change's direction, and not its size. The other quantities are unchecked. No measured shift was compared for Lu. No measured shift was compared for P.", "limits": "There is no silicon channel, gate metal or fixed charge, and the layer was put at the interface by hand. The potentials have no explicit long-range electrostatics. PET-MAD's energies favour large dipoles more than r²SCAN's do, so it probably exaggerates differences between layers. The slab's free faces can set its gap. The melt's height is fixed by an assumed volume for each oxide, which the added thickness mostly repeats.", "note": "This is one small glass. Its step scatters from glass to glass by 0.6 to 1.2 V, depending on the layer, so only the mean of many is a prediction. A state's shares are as the DFT code divides it among the atoms, and another division would give other shares.", "zero_of_the_shifts": "The blank only adds HfO₂ to HfO₂, which should shift nothing, yet its vacuum step lies 0.26 ± 0.05 V from that of the stack with no layer, for an unknown cause. So the zero of these shifts is unsure by about that much, and those from the blank were mostly more negative than the measured ones.", "threshold_shift_of_all_cells_V": {"mean": -0.301, "standard_error": 0.088, "cells": 125, "mean_from_the_stack_with_no_layer": -0.046}, "r2SCAN": {"vacuum_step_hafnia_less_silica_eV": -0.67, "slab_gap_eV": 4.113, "highest_filled_state_shares": {"Si": 0.0, "O": 0.93, "Hf": 0.03, "P": 0.0, "Lu": 0.03}, "lowest_empty_state_shares": {"Si": 0.0, "O": 0.42, "Hf": 0.57, "P": 0.0, "Lu": 0.0}, "threshold_shift_V": -0.734, "largest_force_left_eV_per_angstrom": 0.103, "dopants": {"Lu": {"effective_coordination_number": 5.32, "oxygen_bond_angstrom": 2.216, "share_of_its_oxygens_on_Si": 0.08, "share_of_its_oxygens_on_Hf": 0.69}, "P": {"effective_coordination_number": 3.95, "oxygen_bond_angstrom": 1.544, "share_of_its_oxygens_on_Si": 0.0, "share_of_its_oxygens_on_Hf": 0.38}}, "Si_O_Si_bridges": 47, "oxygens_on_one_Si": 2, "O_O_bonds": 0}, "structure_from_the_learned_potentials": {"cell_angstrom": [10.5, 10.5, 29.0], "elements": "Si O Si O O Si Si O Si O O O O Si O Si O O O O Si O Si O O Si Si Si O O O O Si O O Si O O O Si O O O Si O Si O O O O O O O Si Si O O O O O O O Si Si Si O Si O O Si O O O Hf O O O Hf Hf O Hf O O O O O O O O O O Hf O O O Hf O O O Hf O O O O O Hf O O O Hf O Hf O Hf Hf O Hf O O O O O Hf Hf O Hf Hf O O O Hf O Hf Hf O O Hf O O O Hf O Hf Hf O O O P O O Lu Lu P O Lu O O O O Lu O Lu O Lu O O", "tags": "0000110001101111111110100001111010101101010011010100110011100000000011001221112122121221222111111121221122212212212212111222111122122112212221111111111111111111111111", "positions_angstrom": [[4.75, 7.036, 8.497], [2.42, 5.132, 5.751], [0.911, 1.338, 6.016], [9.968, 1.146, 5.247], [8.087, 0.744, 11.925], [7.285, 5.599, 9.15], [4.015, 5.354, 6.129], [6.361, 6.863, 8.707], [9.177, 10.267, 5.68], [0.019, 8.035, 10.032], [5.423, 0.592, 12.092], [8.077, 5.046, 7.85], [1.769, 3.932, 12.335], [3.76, 0.638, 12.155], [6.284, 4.614, 10.005], [10.448, 8.257, 11.678], [2.99, 4.438, 10.125], [9.112, 7.389, 12.172], [3.441, 2.124, 11.473], [2.167, 8.954, 8.973], [1.678, 4.691, 9.228], [4.184, 5.686, 7.738], [3.598, 9.439, 9.643], [8.884, 2.545, 7.962], [4.571, 6.675, 5.341], [6.017, 2.934, 6.104], [1.333, 4.062, 6.345], [6.659, 1.376, 11.45], [1.099, 7.74, 12.676], [7.142, 5.461, 12.355], [4.486, 0.25, 9.04], [9.097, 10.41, 7.32], [0.309, 3.728, 11.638], [2.568, 8.235, 5.36], [3.075, 0.478, 13.575], [8.727, 3.839, 6.989], [10.259, 9.882, 11.906], [6.744, 1.355, 9.81], [7.56, 3.459, 5.899], [8.607, 5.908, 11.786], [10.188, 4.301, 6.352], [6.72, 2.912, 11.966], [1.618, 2.688, 5.51], [0.97, 7.788, 8.713], [1.423, 6.241, 8.866], [9.609, 0.75, 11.375], [4.386, 8.223, 7.437], [10.286, 2.169, 12.035], [6.209, 0.022, 7.356], [9.733, 0.842, 9.778], [0.701, 8.116, 7.178], [10.209, 9.089, 5.16], [0.419, 4.024, 10.061], [3.229, 3.71, 11.562], [6.171, 10.5, 5.726], [0.667, 1.459, 7.616], [8.5, 5.924, 10.172], [4.582, 4.442, 12.111], [4.302, 7.904, 9.818], [5.818, 1.536, 5.265], [7.659, 10.104, 5.15], [1.819, 3.884, 7.866], [4.148, 8.184, 5.814], [5.887, 1.155, 8.466], [1.2, 8.951, 5.874], [4.926, 4.071, 5.712], [9.696, 1.158, 8.206], [5.078, 9.391, 5.225], [9.677, 4.711, 12.303], [6.137, 4.386, 11.626], [1.77, 10.483, 5.886], [5.759, 2.565, 7.675], [0.107, 5.454, 17.977], [4.343, 2.552, 23.426], [0.342, 9.556, 21.837], [8.214, 2.553, 18.651], [3.018, 9.348, 18.936], [2.597, 2.646, 19.302], [7.009, 7.802, 22.323], [4.251, 4.088, 19.266], [4.345, 6.051, 23.424], [3.2, 0.803, 23.847], [8.317, 9.901, 17.406], [5.642, 7.8, 23.795], [6.402, 4.284, 17.919], [0.345, 6.054, 21.837], [5.593, 9.554, 21.839], [5.392, 5.62, 15.379], [0.39, 4.302, 23.792], [8.119, 2.552, 22.034], [8.121, 6.052, 22.032], [8.418, 4.497, 17.803], [4.252, 1.448, 19.661], [9.458, 4.406, 20.058], [9.908, 8.308, 15.095], [10.08, 6.334, 19.716], [6.799, 0.703, 20.196], [9.554, 0.433, 19.546], [8.449, 4.302, 23.845], [6.262, 6.162, 19.497], [5.59, 2.553, 21.838], [3.201, 7.803, 23.846], [6.635, 7.842, 15.352], [1.514, 7.392, 20.002], [0.34, 2.551, 21.834], [9.594, 2.551, 23.422], [3.198, 4.303, 23.85], [2.675, 3.268, 17.387], [5.64, 4.301, 23.795], [9.597, 9.551, 23.425], [1.839, 4.308, 20.22], [9.594, 6.051, 23.422], [0.393, 0.803, 23.794], [0.977, 4.121, 16.653], [1.758, 4.302, 22.321], [2.871, 9.553, 22.035], [0.893, 9.665, 19.319], [5.593, 6.052, 21.838], [9.469, 3.495, 16.298], [7.033, 7.9, 20.27], [4.46, 7.155, 19.656], [8.451, 0.804, 23.85], [4.345, 9.552, 23.424], [7.008, 0.802, 22.324], [5.776, 9.403, 18.492], [7.916, 9.557, 19.291], [4.659, 9.996, 19.904], [1.117, 5.492, 15.243], [2.868, 2.553, 22.036], [2.872, 6.051, 22.035], [9.791, 2.486, 20.014], [5.641, 0.804, 23.796], [1.757, 0.802, 22.32], [1.051, 7.454, 14.718], [9.24, 0.804, 15.14], [8.12, 9.553, 22.041], [1.76, 7.802, 22.321], [9.691, 8.376, 19.445], [8.451, 7.799, 23.849], [0.392, 7.804, 23.793], [7.007, 4.302, 22.321], [6.776, 4.329, 20.316], [2.948, 5.95, 19.429], [6.043, 2.639, 19.39], [1.642, 0.921, 20.215], [5.86, 6.831, 17.464], [2.43, 8.568, 15.664], [6.48, 6.484, 16.026], [0.877, 10.376, 17.478], [3.245, 9.972, 11.141], [4.542, 4.256, 16.821], [2.276, 0.319, 15.52], [5.309, 1.168, 16.217], [4.673, 2.406, 15.556], [4.065, 8.298, 17.3], [3.106, 6.102, 17.506], [6.398, 0.468, 15.438], [1.07, 2.295, 15.421], [7.806, 5.724, 16.171], [9.644, 1.14, 17.258], [0.509, 2.63, 18.469], [9.819, 2.547, 14.409], [4.151, 0.124, 16.516], [8.094, 9.453, 15.383], [5.828, 1.716, 17.575], [8.202, 6.237, 18.818]]}, "structure_after_r2SCAN": {"cell_angstrom": [10.5, 10.5, 29.0], "elements": "Si O Si O O Si Si O Si O O O O Si O Si O O O O Si O Si O O Si Si Si O O O O Si O O Si O O O Si O O O Si O Si O O O O O O O Si Si O O O O O O O Si Si Si O Si O O Si O O O Hf O O O Hf Hf O Hf O O O O O O O O O O Hf O O O Hf O O O Hf O O O O O Hf O O O Hf O Hf O Hf Hf O Hf O O O O O Hf Hf O Hf Hf O O O Hf O Hf Hf O O Hf O O O Hf O Hf Hf O O O P O O Lu Lu P O Lu O O O O Lu O Lu O Lu O O", "tags": "0000110001101111111110100001111010101101010011010100110011100000000011001221112122121221222111111121221122212212212212111222111122122112212221111111111111111111111111", "positions_angstrom": [[4.75, 7.036, 8.497], [2.42, 5.132, 5.751], [0.911, 1.338, 6.016], [9.968, 1.146, 5.247], [8.091, 0.728, 11.906], [7.295, 5.608, 9.153], [4.015, 5.354, 6.129], [6.361, 6.863, 8.707], [9.177, 10.267, 5.68], [-0.012, 8.041, 9.985], [5.424, 0.603, 12.032], [8.077, 5.046, 7.85], [1.784, 3.876, 12.242], [3.773, 0.733, 12.004], [6.297, 4.63, 10.01], [10.498, 8.272, 11.628], [3.019, 4.546, 10.104], [9.216, 7.361, 12.178], [3.545, 2.189, 11.231], [2.165, 8.956, 8.953], [1.719, 4.738, 9.191], [4.184, 5.686, 7.738], [3.597, 9.44, 9.613], [8.884, 2.545, 7.962], [4.571, 6.675, 5.341], [6.017, 2.934, 6.104], [1.333, 4.062, 6.345], [6.679, 1.388, 11.434], [1.265, 7.817, 12.486], [7.193, 5.462, 12.347], [4.489, 0.247, 9.012], [9.097, 10.41, 7.32], [0.339, 3.722, 11.502], [2.568, 8.235, 5.36], [3.011, 0.727, 13.378], [8.727, 3.839, 6.989], [10.259, 9.882, 11.88], [6.757, 1.36, 9.793], [7.56, 3.459, 5.899], [8.651, 5.912, 11.774], [10.188, 4.301, 6.352], [6.745, 2.922, 11.935], [1.618, 2.688, 5.51], [0.97, 7.788, 8.713], [1.462, 6.267, 8.817], [9.607, 0.742, 11.35], [4.386, 8.223, 7.437], [10.313, 2.184, 11.872], [6.209, 0.022, 7.356], [9.711, 0.796, 9.753], [0.701, 8.116, 7.178], [10.209, 9.089, 5.16], [0.423, 4.092, 9.96], [3.276, 3.746, 11.496], [6.171, 10.5, 5.726], [0.667, 1.459, 7.616], [8.516, 5.946, 10.163], [4.605, 4.471, 12.105], [4.292, 7.903, 9.808], [5.818, 1.536, 5.265], [7.659, 10.104, 5.15], [1.819, 3.884, 7.866], [4.148, 8.184, 5.814], [5.887, 1.155, 8.466], [1.2, 8.951, 5.874], [4.926, 4.071, 5.712], [9.696, 1.158, 8.206], [5.078, 9.391, 5.225], [9.721, 4.678, 12.239], [6.166, 4.399, 11.634], [1.77, 10.483, 5.886], [5.759, 2.565, 7.675], [0.46, 5.899, 17.64], [4.656, 3.007, 23.036], [0.656, 10.011, 21.448], [8.464, 2.987, 18.284], [3.312, 9.79, 18.564], [2.901, 3.06, 18.989], [7.322, 8.257, 21.933], [4.539, 4.515, 18.945], [4.659, 6.506, 23.035], [3.513, 1.258, 23.458], [8.596, 10.312, 17.065], [5.955, 8.256, 23.406], [6.691, 4.818, 17.582], [0.658, 6.509, 21.448], [5.907, 10.01, 21.449], [5.731, 5.976, 15.036], [0.703, 4.757, 23.402], [8.432, 3.007, 21.644], [8.435, 6.508, 21.642], [8.704, 4.952, 17.465], [4.567, 1.882, 19.295], [9.725, 4.854, 19.648], [10.218, 8.677, 14.862], [10.396, 6.778, 19.348], [7.099, 1.168, 19.816], [9.833, 0.876, 19.214], [8.763, 4.758, 23.456], [6.581, 6.614, 19.084], [5.904, 3.009, 21.449], [3.515, 8.258, 23.457], [6.974, 8.184, 14.834], [1.835, 7.838, 19.616], [0.653, 3.006, 21.445], [9.908, 3.006, 23.032], [3.512, 4.758, 23.46], [3.003, 3.626, 17.068], [5.954, 4.756, 23.405], [9.911, 10.007, 23.036], [2.122, 4.759, 19.847], [9.907, 6.506, 23.033], [0.706, 1.259, 23.405], [1.28, 4.467, 16.39], [2.071, 4.758, 21.932], [3.185, 10.008, 21.646], [1.202, 10.059, 19.013], [5.907, 6.507, 21.448], [9.75, 3.905, 16.032], [7.317, 8.356, 19.892], [4.762, 7.589, 19.201], [8.765, 1.26, 23.46], [4.658, 10.008, 23.034], [7.321, 1.258, 21.934], [6.058, 9.872, 18.12], [8.22, 9.995, 18.948], [4.947, 10.432, 19.531], [1.381, 5.779, 14.927], [3.182, 3.008, 21.647], [3.185, 6.507, 21.646], [10.027, 2.932, 19.674], [5.955, 1.259, 23.407], [2.071, 1.257, 21.93], [1.332, 7.75, 14.529], [9.477, 1.19, 14.823], [8.433, 10.008, 21.652], [2.073, 8.258, 21.931], [9.988, 8.815, 19.118], [8.764, 8.255, 23.459], [0.705, 8.259, 23.404], [7.32, 4.758, 21.931], [7.085, 4.784, 19.933], [3.27, 6.34, 19.034], [6.334, 3.097, 19.025], [1.969, 1.334, 19.85], [6.241, 7.349, 17.038], [2.714, 8.889, 15.437], [6.811, 6.89, 15.619], [1.101, 10.753, 17.176], [3.234, 10.008, 11.086], [4.883, 4.557, 16.424], [2.431, 0.632, 15.378], [5.528, 1.631, 15.792], [4.915, 2.799, 15.0], [4.375, 8.668, 16.973], [3.457, 6.454, 17.117], [6.659, 0.892, 15.13], [1.296, 2.61, 15.263], [8.14, 6.141, 15.796], [9.913, 1.564, 16.949], [0.793, 3.055, 18.165], [10.096, 2.954, 14.177], [4.4, 0.601, 16.172], [8.383, 9.842, 15.046], [5.966, 2.383, 17.105], [8.523, 6.716, 18.444]]}, "run_times": ["melt and quench of 2 cells with the learned potential PET-MAD, 64 runs (166 atoms): 4,031 to 7,036 s each on 4 vCPUs (AMD EPYC).", "r²SCAN relaxation, 126 runs (166 atoms): 109 to 1,159 s each on 16 vCPUs (AMD EPYC, Intel Xeon).", "HSE06 single point, 4 runs (166 atoms): 487 to 1,197 s each on 16 vCPUs (AMD EPYC, Intel Xeon)."]}